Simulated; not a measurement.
{"formula": "BaSrMgSb2", "space_group": "Cmc2_1", "property": "dielectric response", "method": {"name": "r²SCAN perturbation theory for the field, and r²SCAN+rVV10 finite displacements for the vibrations, at 0 K", "program": "dft", "known_error": "In our tests against measurements, in r²SCAN, electronic permittivities of main-group and closed-shell compounds were typically 4% too high (65 crystals), and static ones under 20 were 4% off (85, mostly measured at room temperature)."}, "notes": ["In our tests on crystals that have gaps under 1.5 eV and no Pb or Bi, the electronic permittivity was up to 40% off.", "The indices and the reflectance, at normal incidence, hold well below the gap and above the vibrations, and the polarisability is by Clausius and Mossotti's relation. A single permittivity is a mean over directions, and the single index and the reflectance follow from the mean electronic permittivity. The principal indices are listed lowest first, and the birefringence is their spread.", "Tensors have x along a and y in the plane of a and b, and a Born tensor is that of the atom at its site's listed position, with a row for each direction of the field. An element's sites are numbered in the structure's order.", "The listed frequencies are harmonic, at Γ and transverse, with each degenerate set given once. Stability away from Γ wasn't calculated.", "The static permittivity is for a cell that keeps its shape, so it leaves out any part from a piezoelectric strain.", "The values leave out spin–orbit coupling.", "The remaining notes are on the crystal's structure and ground state.", "Without spin–orbit coupling, a narrow gap in r²SCAN+rVV10 of a compound of Sb, Te, Hg or Tl can be too wide as well as too narrow.", "With spin–orbit coupling a gap in r²SCAN+rVV10 is usually too narrow, so it needn't be nearer the real one than the gap without."], "caution": "Some of these results are doubtful; see the notes after them.", "structure": {"cell": {"a": 4.859, "b": 18.619, "c": 7.819}, "sites": [["Ba", "4a", 0, 0.2013, 0], ["Sr", "4a", 0, 0.0248, 0.3027], ["Mg", "4a", 0, 0.4072, 0.1441], ["Sb", "4a", 0, 0.1652, 0.5544], ["Sb", "4a", 0, 0.4401, 0.5157]], "relaxed_in": "r²SCAN+rVV10", "starting_structure": "a calculated one, made by putting other elements into a structure from the Materials Project or the Crystallography Open Database and relaxing it with the learned potential PET-OMat"}, "values": {"static_permittivity": 15.3, "electronic_permittivity": 8.68, "ionic_permittivity": 6.67, "refractive_index": 2.95, "principal_refractive_indices": [2.915, 2.937, 2.984], "birefringence": 0.07, "reflectance_below_the_gap": 0.243, "electronic_polarisability_Å3_per_formula_unit": 30.4, "static_permittivity_tensor": [[14.6, 0, 0], [0, 15.6, 0], [0, 0, 15.8]], "electronic_permittivity_tensor": [[8.91, 0, 0], [0, 8.63, 0], [0, 0, 8.5]], "born_charges_e": [{"site": "Ba", "mean": 2.61, "tensor": [[2.44, 0, 0], [0, 3.25, 0.38], [0, 0.41, 2.14]]}, {"site": "Sr", "mean": 2.05, "tensor": [[2.35, 0, 0], [0, 1.6, 0.18], [0, 0.13, 2.19]]}, {"site": "Mg", "mean": 1.67, "tensor": [[1.95, 0, 0], [0, 1.47, 0.14], [0, -0.08, 1.61]]}, {"site": "Sb1", "mean": -3.15, "tensor": [[-3.31, 0, 0], [0, -3.32, 0.13], [0, 0.02, -2.84]]}, {"site": "Sb2", "mean": -3.17, "tensor": [[-3.43, 0, 0], [0, -2.99, -0.35], [0, -0.17, -3.1]]}], "infrared_active_frequencies_cm-1": [56, 61, 61, 69, 73, 78, 96, 96, 99, 109, 111, 113, 121, 127, 128, 136, 141, 167, 194, 233, 237, 247], "permittivity_that_each_adds": [0.72, 0.08, 0.12, 0.27, 0.05, 0.16, 0.22, 0.55, 1.07, 0.0, 0.53, 0.0, 0.02, 0.55, 0.15, 1.1, 0.12, 0.44, 0.01, 0.18, 0.04, 0.29], "other_optical_frequencies_cm-1": [59, 88, 105, 110, 248], "highest_polar_longitudinal_frequency_cm-1": 261}, "ground_state": {"method": "r²SCAN+rVV10", "program": "dft", "energy_above_hull_meV_per_atom": 0, "magnetic_order": "none"}, "notes_on_the_results": {"notes": ["The least direct gap is only 1.05 eV in r²SCAN+rVV10, whose gaps are usually too narrow, so the electronic permittivity and the figures that grow with it may be too large. In our tests r²SCAN's ε∞ was 7% above measurement in GaAs, but 29% in Cu₂O, whose band edge has d states.", "Of the 6.67 that the ions add to the mean permittivity, 1.10 comes from the vibration at 136 cm⁻¹ (kinetic energy 55% Sr and 43% Sb), 1.07 from that at 99 cm⁻¹ (54% Sb and 46% Ba) and 0.72 from that at 56 cm⁻¹ (60% Ba and 35% Sb). The polar vibrations' mean frequency, weighted by what each adds and taken over inverse squares, is 95 cm⁻¹.", "The lowest optical vibration's kinetic energy is 60% Ba and 35% Sb, and the highest one's 90% Mg."]}, "run_times": {"this_property": ["r²SCAN+rVV10 finite-difference Γ-point phonons with their ground state (10 atoms, 80 k-points): 1.7 min on 16 vCPUs (AMD EPYC).", "r²SCAN DFPT permittivity and Born charges with their ground state (10 atoms, 80 k-points, further k-points of its own for the field's response): 88 s on 16 vCPUs (AMD EPYC).", "Together these used 51 vCPU-minutes."]}}